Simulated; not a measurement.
{"formula": "Ti2V2O7", "space_group": "C2/m", "property": "Bader charges", "method": {"name": "r²SCAN+U (U = 1.4 eV on Ti and 1 eV on V), with Bader's analysis of the density", "program": "our DFT code", "known_error": "In our tests on over 100 crystals, our DFT code's and VASP's mean charges of an element differed by 0.01 e in the median, and by about 0.3 e at most, in perchlorates, where our DFT code's match a calculation with all the electrons."}, "notes": ["Sites are numbered by element in the order of the structure's list, and are given only where an element's atoms differ by 0.05 e or more.", "A Bader charge is not an oxidation state: in a salt it's usually smaller, and in an alloy it also counts how the atoms share the space.", "Our own script averages the atoms' charges, and gives any maximum of the density on a bond between two like atoms of a non-metal or metalloid to those atoms.", "The remaining notes are on the crystal's structure and ground state.", "In our tests on oxides, the gap in r²SCAN with a U missed measured ones by 0.5 eV on average, and was about as often too wide as too narrow.", "r²SCAN+U can choose the wrong magnetic order, or give one to a crystal that really has none."], "structure": {"cell": {"a": 6.231, "b": 8.45, "c": 5.125, "beta": 98.86}, "sites": [["Ti", "4i", 0.2597, 0, 0.3989], ["V", "4g", 0, 0.3115, 0], ["O", "2c", 0, 0, 0.5], ["O", "4i", 0.4307, 0, 0.7421], ["O", "8j", 0.2333, 0.1845, 0.2061]], "relaxed_in": "r²SCAN+U (U = 1.4 eV on Ti and 1 eV on V)", "starting_structure": "a calculated one from the Alexandria database"}, "values": {"mean_charges_e": {"Ti": 2.33, "V": 1.99, "O": -1.23}, "charges_of_unlike_sites_e": {"O1": -1.13, "O2": -1.3, "O3": -1.23}, "mean_basin_volumes_Å3": {"Ti": 7.5, "V": 8.7, "O": 14.4}}, "ground_state": {"method": "r²SCAN+U", "program": "our DFT code", "energy_above_hull_meV_per_atom": 89, "magnetic_order": "antiferromagnetic"}, "run_times": {"this_property": ["Our DFT code, r²SCAN+U single point with Bader charges (22 atoms, 144 k-points, spin-polarised): 28 s on 16 vCPUs (AMD EPYC)."]}}